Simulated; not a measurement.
{"formula": "LaPt2Cu", "space_group": "R-3m", "property": "optical response and colour of a metal", "method": {"name": "r²SCAN", "program": "dft", "known_error": "In our tests on 21 metals, its reflectance near 633 nm missed the measured one by 4 percentage points in the median, but by 19 to 28 in copper, TiN and AuAl₂, and in an earlier test by 38 in VN."}, "notes": ["The spectrum is that of independent particles, without local fields or spin–orbit coupling. The free electrons' damping isn't calculated, but taken as 0.1 eV. The transitions between bands are smeared by 0.1 eV, and their lifetimes, which would smooth peaks and dips, are left out.", "A reflectance is a flat surface's at normal incidence, and the colour is that of its mirror reflection in daylight. They and ε are means over polarisations. The film is free-standing and has that mean ε, and the sunlight is AM1.5G. The sphere is far smaller than the wavelength, and a value for a range is a mean over photon energy. The dip is the lowest clear local minimum from 390 to 750 nm, and its place is only rough.", "r²SCAN puts the filled d bands of Cu too high, so any transitions from them begin too low, in a true metal by some tenths of an eV. r²SCAN misplaces the f levels of La, so the transitions from or to them are unreliable.", "The lowest plasmon is taken as the first energy at which ε₁ rises through zero with an ε₂ under 2, or under 5 if that zero is sharp. The strongest peak of energy loss can lie far higher. Over 8 eV ε₁ often grazes zero, so the plasmon can be many eV wide, and another zero could have counted. Its energy hasn't been tested against measurement."], "structure": {"cell": {"a": 4.361, "c": 14.733}, "sites": [["La", "3a", 0, 0, 0], ["Pt", "6c", 0, 0, 0.206], ["Cu", "3b", 0, 0, 0.5]], "relaxed_in": "r²SCAN", "starting_structure": "a calculated one from the Alexandria database"}, "values": {"unscreened_plasma_energy_of_free_electrons_eV": 4.81, "least_unscreened_plasma_energy_over_polarisations_eV": 3.61, "polarisation_of_plasmon_and_onset": "across c", "lowest_plasmon_eV": 11.24, "interband_onset_eV": null, "reflectance_percent": {"450 nm": 50, "550 nm": 59, "633 nm": 52, "650 nm": 50}, "permittivity_at_633_nm": {"ε1": 4.0, "ε2": 23}, "dip_in_reflectance": {"wavelength_nm": 720, "reflectance_percent": 45}, "interband_ε2": {"0.5 eV": 45, "0.75 eV": 50, "1 eV": 28, "1.25 eV": 19, "1.5 eV": 15, "2 eV": 24, "3 eV": 11, "5 eV": 7.3}, "colour_CIELAB": {"L*": 80, "a*": -5, "b*": 7, "C*": 8}, "sunlight_absorbed_by_an_opaque_piece_percent": 43, "daylight_through_a_10_nm_film_percent": 24, "width_of_hyperbolic_range_eV": 0.0, "absorption_of_a_small_sphere_in_water_um2_per_um3": {"400 to 700 nm": 15, "700 to 1350 nm": 6.6}, "mean_interband_ε2_from_800_to_2500_nm": 31}, "ground_state": {"method": "r²SCAN", "program": "dft", "energy_above_hull_meV_per_atom": 101, "magnetic_order": "none"}, "notes_on_the_results": {"notes": ["The free electrons' plasma energy is 4.81 eV (5.3 across c and 3.6 along c). The plasmon is given for light polarised across c, where the crystal conducts best. That polarisation's ε₁ first rises through zero at 1.66 eV, but with an ε₂ of 16 that is too damped to count as a plasmon. The lowest zero that is sharp, or has little loss, is the plasmon at 11.24 eV.", "Up to 8 eV, the mean ε₂ of the transitions between bands has local peaks of 55 at 0.6 eV and 24 at 2.0 eV. For light polarised across c, the ε₂ of the transitions between bands is already over 1 at 0.3 eV, the lowest energy that is looked at, so no onset is given. A clear window, in which it stays under 1 just above the plasmon, is looked for only where the plasmon lies under 5 eV.", "At 633 nm, by axis, ε is 1.0 + 29i across c and 9.9 + 10i along c. Depending on the polarisation, it reflects 59% across c and 38% along c, a contrast of 22 points by the unrounded values.", "Between 0.5 and 5 eV, a small sphere of it in water absorbs with its most prominent peak at 1.62 eV, where its cross-section for each volume is 10 μm² per μm³ and ε is −2.2 + 16i for the polarisation that absorbs most. By 5 eV that cross-section has risen further, to 73. The sphere's plasmon needs ε₁ near −3.5 and a small ε₂.", "From 1.98 eV to 4.40 eV, ε₁ is negative for one polarisation and positive for another, and that is the widest of several such stretches. But to count as hyperbolic it has to be larger in size than ε₂ in both, and no such range is 0.05 eV wide. Within that stretch it comes nearest at 2.44 eV, where ε is −10 + 14i across c and 7.1 + 8.3i along c.", "The remaining notes are on the crystal's structure and ground state.", "Another structure of this formula, one from Alexandria in space group R-3m too but with its atoms arranged differently, lies 75 meV per atom below the crystal."]}, "run_times": {"this_property": ["r²SCAN single point with independent-particle optics (4 atoms, 700 k-points, 175-point k-mesh for the optics, 80 bands, k·p interpolation between the k-points): 64 s on 4 vCPUs (Intel Xeon)."]}}